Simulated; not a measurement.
{"formula": "YBiO2S", "space_group": "P2_1/m", "property": "orbital make-up of the electronic states", "method": {"name": "r²SCAN, with Löwdin's projections of the states", "program": "our DFT code", "known_error": "In our tests on 61 crystals, our DFT code and VASP agreed within 0.05 eV on a centre and 1 point on a share nine times in ten, but another choice of orbitals often changes a share by 10 to 60% of itself, and typically moves a centre by 0.1 eV, or by 0.3 for an early metal's d and 0.7 for a metal's p."}, "notes": ["Our DFT code projects the states on free atoms' orbitals, made orthogonal by Löwdin's method, and our own script averages over energy, so counts and shares are approximate.", "A shell's centre is the mean energy of the middle 80% of its filled states, over all its element's atoms, and its marks are the means around their 10% and 90% points. Its count includes its share of the bonds, so a formally empty shell has one too.", "What a shell has below the lowest energy that is counted, as in the 2s bands of N, O and F, is left out, so its count can be short.", "Energies are from the valence-band top, and states are counted down to −12 eV, or −17 for Bi 6s. A shell may have gaps between its marks, so its centre is a mean and needn't be a level. Weight in a distant band can pull a mark far out, and the centre too.", "The shares of the highest filled and the lowest empty state are means over any states that are degenerate with them. Those within 0.3 eV can differ, since a flatter band nearby can outweigh that state.", "The rest of the states lies in shells that aren't named, such as most elements' outer s, or in no orbital, as between the atoms. Most metals' empty p shells aren't projected on, so their neighbours' counts and shares take in part of that weight.", "The d shell of Y is wide enough to take in part of the neighbours' states, so its weight in the filled states can be too high.", "These states are calculated without spin–orbit coupling, which would split Bi 6p.", "The remaining notes are on the crystal's structure and ground state.", "Without spin–orbit coupling, the gap in r²SCAN of a compound of Pb, Bi or Po can be far wider than the real one, as it is in PbTe and Bi₂Te₃.", "With spin–orbit coupling a gap in r²SCAN is usually too narrow, so it needn't be nearer the real one than the gap without."], "values": {"filled_shells": {"Y 4d": {"electrons_per_atom": 1.4, "centre_eV": -3.38, "lower_mark_eV": -8.7, "upper_mark_eV": -1.1}, "Bi 6s": {"electrons_per_atom": 1.8, "centre_eV": -9.05, "lower_mark_eV": -11.0, "upper_mark_eV": -1.8}, "Bi 6p": {"electrons_per_atom": 1.5, "centre_eV": -4.2, "lower_mark_eV": -6.6, "upper_mark_eV": -2.0}, "O 2p": {"electrons_per_atom": 4.9, "centre_eV": -3.47, "lower_mark_eV": -5.7, "upper_mark_eV": -1.8}, "S 3p": {"electrons_per_atom": 4.9, "centre_eV": -1.45, "lower_mark_eV": -3.3, "upper_mark_eV": -0.7}}, "shares_within_0.3_eV_of_the_valence_band_top_percent": {"S 3p": 62, "O 2p": 23, "Bi 6s": 10, "Y 4d": 2, "Bi 6p": 1, "the rest": 2}, "shares_within_0.3_eV_of_the_conduction_band_bottom_percent": {"Bi 6p": 53, "Y 4d": 17, "O 2p": 8, "S 3p": 4, "the rest": 18}, "shares_of_the_highest_filled_state_percent": {"S 3p": 60, "O 2p": 27, "Bi 6s": 11, "the rest": 1}, "shares_of_the_lowest_empty_state_percent": {"Bi 6p": 54, "Y 4d": 19, "O 2p": 8, "S 3p": 3, "the rest": 17}}, "structure": {"cell": {"a": 6.327, "b": 3.95, "c": 7.644, "beta": 105.76}, "sites": [["Y", "2e", 0.1957, 0.25, 0.4294], ["Bi", "2e", 0.1942, 0.25, 0.9095], ["O", "2e", 0.982, 0.25, 0.6301], ["O", "2e", 0.9947, 0.25, 0.119], ["S", "2e", 0.5609, 0.25, 0.3005]], "relaxed_in": "r²SCAN", "starting_structure": "a calculated one from the Alexandria database"}, "ground_state": {"method": "r²SCAN", "program": "our DFT code", "energy_above_hull_meV_per_atom": 50, "magnetic_order": "none"}, "run_times": {"this_property": ["Our DFT code, r²SCAN single point with density of states (10 atoms, 112 k-points, 1,008-point k-mesh for the density of states): 21 s on 16 vCPUs (AMD EPYC)."]}}